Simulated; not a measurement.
{"conductor": "MoSi2 (C11b)", "grain_boundary": "asymmetric 60° boundary (-9 3 4)/(-5 -1 20)", "series": ["Asymmetric high-angle grain boundaries in MoSi2 (C11b)"], "method_of_the_energies": "Plane-wave PAW DFT in our DFT code, at 0 K, without vibrations or spin–orbit coupling. The periodic cell has 297 atoms, and two boundaries about 17 Å apart, which an inversion makes alike. r²SCAN relaxed its atoms (to 0.015 eV/Å, on a coarser mesh, and without the program's test for saddles) and its third vector. The energies are single points on a mesh of 16 k-points in the whole zone, in a single layer along the normal, with a Gaussian smearing of 0.15 eV extrapolated to none, and with the search for lower electronic states on. Those in PBEsol and RPBE are on r²SCAN's structures, scaled evenly to each method's own bulk volume. The plane waves fade out smoothly around 450 eV in r²SCAN, 450 eV in PBEsol and 450 eV in RPBE. The boundary's energy is the excess over the perfect crystal, strained as each grain is, on the same k-points in the plane, so that much of their error cancels.", "method_of_the_resistance": "Landauer transmission at zero bias between two semi-infinite perfect crystals, from plane-wave PAW DFT in our DFT code, in r²SCAN, PBEsol and LAK (the meta-GGA of Lebeda, Aschebrock and Kümmel), all on one structure. The junction's potential comes from a slab of 510 atoms, with about 20 Å or more of each crystal, k-points that span 38 Å or more, a Gaussian smearing of 0.1 eV and no search for lower electronic states. Each crystal's potential comes from a bulk run of its own. The plane waves fade out smoothly around 450 eV in r²SCAN, 300 eV in PBEsol and 570 eV in LAK. The conductance per area, G, is averaged over the electrons' energies at 300 K, with the atoms at rest, and is summed over 114 inequivalent k-points in r²SCAN, on a fixed mesh of 16×14. With G₁ and G₂ the perfect crystals' ballistic conductances, the specific resistance is 1/G − (1/G₁ + 1/G₂)/2, a formula that takes the arriving electrons' directions to be randomised. 1 fΩ m² is 10⁻¹⁵ Ω m². The junction is one boundary of the periodic cell, cut midway to the next on each side, and not relaxed again. The program's second, refined self-consistent run was left out.", "structure_found_by": "Learned potentials only proposed the structures. 4 independent searches, and one more from their best, made 9,431 trials on the learned PET-MAD-XS, many with annealing, that varied the grains' slide and the boundary's number of atoms, and exchanged unlike atoms, at the crystal's own composition. The learned PET-MAD ranked the best, and another learned potential annealed the lowest again, which led to this form. r²SCAN relaxed 21 candidates, and this is the lowest that ended soundly, as the relaxation's mesh ranked them. No larger repeat was tried, and the search kept the boundary to a layer about 10 Å thick.", "tests": "These tests began from our usual meshes, which have a single layer of k-points along the normal. We tested one randomly drawn high-angle boundary in each of nine conductors, in r²SCAN. Grains about 1.7 times as thick changed the energy by at most 3%. Outside MoSi2, they changed the resistance by 4% in Cu and by under 2% in the rest. In six, 18 Å of each crystal in place of 11, and a finer sum over k-points, each changed the resistance by under 1%. MoSi2's changed by 7% with a longer slab and by 2% with a finer sum. Searches twice as long, from other seeds, changed the energy by at most 1.9% for eight boundaries in elemental metals and eight in compounds, but two of their resistances by 5 and 9%. For one boundary each in CoAl, RhAl, IrAl, NiSi and NiSi2, 22 Å of each crystal in place of 15 changed the resistance by at most 0.4%, though a crystal's potential had strayed by up to 0.5 eV. On 15 ordered grain boundaries in 11 conductors, 25 Å of each crystal in the slab changed the resistance by at most 0.5%. As a second code, SIESTA with TBtrans repeated 21 of our smaller general boundaries and faults in PBEsol, on the same structures and by the same formula. Of those, 9 had guests, and all were drawn at random. Our DFT code's whole resistance differed from SIESTA's by a median 0.9%, and by at most 19%.", "lab_check": "We found no usable measurement of the resistance of a boundary or fault in such a compound. On elemental metals' clean boundaries this method missed its lab check, as in earlier studies, since real polycrystals resisted up to several times as much. These energies haven't been compared with measurements.", "geometry": {"chosen": "At random, from the boundaries with unlike planes on the two sides that fit a small periodic cell, are turned by over 15° and lie over 10° from a symmetric one. It stands for a general boundary, but isn't a draw from a real film's.", "lower grain": {"plane": "(-9 3 4)", "along_x": "[-1 -3 0]"}, "upper grain": {"plane": "(-5 -1 20)", "along_x": "[-3 -5 -1]"}, "disorientation_deg": 60, "that_smallest_equivalent_rotation's_axis_from_the_boundary's_normal_deg": 64, "largest_strain_of_either_grain_in_the_plane_percent": 0.14, "r²SCAN_lattice_constants_A": [3.202, 3.202, 7.818]}, "doubts": ["Some of these results are doubtful; see the notes after them."], "energy_J_m2": {"r²SCAN": 1.73, "PBEsol": 1.69, "RPBE": 1.52}, "resistance": {"r²SCAN": {"specific_resistance_fOhm_m2": 21.0, "conductance_per_fOhm_m2": 0.0346, "perfect_crystal's_ballistic_conductance_per_fOhm_m2": {"lower grain": 0.117, "upper grain": 0.138}, "percent_of_channels_reflected": {"lower grain": 70.5, "upper grain": 75.0}, "percent_that_must_reflect_for_want_of_a_channel_at_the_same_wavevector_of_this_cell": {"lower grain": 25.0, "upper grain": 36.0}, "change_in_the_resistance_on_every_other_k_point_percent": 1.0}, "PBEsol": {"specific_resistance_fOhm_m2": 18.5, "conductance_per_fOhm_m2": 0.0392, "perfect_crystal's_ballistic_conductance_per_fOhm_m2": {"lower grain": 0.129, "upper grain": 0.157}, "percent_of_channels_reflected": {"lower grain": 69.6, "upper grain": 75.0}, "percent_that_must_reflect_for_want_of_a_channel_at_the_same_wavevector_of_this_cell": {"lower grain": 18.0, "upper grain": 33.0}, "change_in_the_resistance_on_every_other_k_point_percent": -4.1}, "LAK": {"specific_resistance_fOhm_m2": 26.2, "conductance_per_fOhm_m2": 0.02853, "perfect_crystal's_ballistic_conductance_per_fOhm_m2": {"lower grain": 0.105, "upper grain": 0.121}, "percent_of_channels_reflected": {"lower grain": 73.0, "upper grain": 76.4}, "percent_that_must_reflect_for_want_of_a_channel_at_the_same_wavevector_of_this_cell": {"lower grain": 34.0, "upper grain": 42.0}, "change_in_the_resistance_on_every_other_k_point_percent": 12.1}}, "its_range_across_methods_as_percent_of_their_mean": 35.3, "resistivity_that_one_such_boundary_across_a_line_every_10_nm_would_add_uOhm_cm": {"r²SCAN": 210, "PBEsol": 185, "LAK": 262}, "resistance_over_that_of_a_wall_that_scatters_every_electron_at_random": {"r²SCAN": 2.7, "PBEsol": 2.6, "LAK": 2.9}, "copper_by_the_same_methods": {"of": "the mean of six asymmetric high-angle grain boundaries", "specific_resistance_fOhm_m2": {"r²SCAN": 0.185, "PBEsol": 0.184, "LAK": 0.19}, "this_one's_over_that": {"r²SCAN": 110, "PBEsol": 100, "LAK": 140}}, "another_form_of_this_boundary": {"about": "In r²SCAN, the highest form on which one of the searches ended, as the relaxation's mesh ranked them.", "energy_J_m2": 1.77, "specific_resistance_fOhm_m2": 25.0}, "the_boundary": {"about": "In r²SCAN, against the perfect crystal with as many atoms. An atom is disturbed if its dozen or so nearest neighbours lie, as a root mean square, over 0.26 Å from their places on either side, where one of the wrong element counts as missing.", "repeat's_area_A2": 120.6, "excess_volume_A3_per_A2": 0.3, "disturbed_atoms_per_nm2": 37.3, "thickness_of_their_layer_A": 6.8, "change_in_pairs_within_2.92_A_per_nm2": {"Si–Si": -2.5, "Si–Mo": -14.9, "Mo–Mo": 0.8}, "shortest_distances_A": {"Si–Si": {"here": 2.27, "in_the_bulk": 2.58}, "Si–Mo": {"here": 2.43, "in_the_bulk": 2.6}, "Mo–Mo": {"here": 2.59, "in_the_bulk": 3.2}}, "roomiest_hole's_distance_to_its_atoms_A": {"here": 2.07, "in_the_bulk": 1.73}}, "structure": {"repeat_in_the_plane_A": [[10.1225, 0.0, 0.0], [1.0175, 11.9165, 0.0]], "lower_crystal": {"fills_the_heights_below_A": 0.0, "vectors_A": [[10.1225, 0.0, 0.0], [1.0175, 11.9165, 0.0], [2.0227, -4.0297, 0.3325]], "atoms_A": [["Mo", -2.031, -13.759, -0.831], ["Si", -2.029, -11.172, -0.385], ["Si", -2.028, -8.631, 0.053]]}, "atoms_between_A": [["Si", 9.115, 3.286, 0.047], ["Mo", 7.088, 9.902, 0.168], ["Si", 4.049, 4.602, 0.28], ["Si", 2.026, 11.175, 0.389], ["Mo", 9.115, 5.872, 0.501], ["Si", 6.075, 0.569, 0.612], ["Si", 4.047, 7.148, 0.723], ["Mo", 1.015, 1.843, 0.821], ["Si", 9.113, 8.456, 0.952], ["Si", 6.08, 3.114, 1.048], ["Mo", 4.052, 9.732, 1.169], ["Si", 1.012, 4.432, 1.278], ["Si", 9.115, 11.001, 1.385], ["Mo", 6.076, 5.702, 1.487], ["Si", 3.037, 0.399, 1.61], ["Si", 1.013, 6.979, 1.724], ["Mo", 8.097, 1.672, 1.813], ["Si", 6.079, 8.288, 1.939], ["Si", 3.042, 2.946, 2.039], ["Mo", 1.014, 9.556, 2.168], ["Si", 8.101, 4.254, 2.267], ["Si", 6.08, 10.825, 2.386], ["Mo", 3.03, 5.538, 2.478], ["Si", 10.111, 0.224, 2.626], ["Si", 8.105, 6.806, 2.725], ["Mo", 5.07, 1.495, 2.817], ["Si", 3.03, 8.112, 2.959], ["Si", 10.134, 2.773, 3.024], ["Mo", 8.093, 9.384, 3.154], ["Si", 5.064, 4.09, 3.271], ["Si", 3.038, 10.66, 3.373], ["Mo", 10.124, 5.353, 3.496], ["Si", 7.093, 0.048, 3.603], ["Si", 5.071, 6.652, 3.692], ["Mo", 2.036, 1.329, 3.805], ["Si", 10.099, 7.939, 3.985], ["Si", 7.107, 2.591, 4.055], ["Mo", 5.054, 9.214, 4.161], ["Si", 2.035, 3.918, 4.247], ["Si", 10.111, 10.476, 4.4], ["Mo", 7.084, 5.185, 4.452], ["Si", 5.083, 11.802, 4.58], ["Si", 2.024, 6.463, 4.741], ["Mo", 9.136, 1.134, 4.77], ["Si", 7.089, 7.774, 4.96], ["Si", 4.055, 2.448, 5.005], ["Mo", 2.013, 9.054, 5.168], ["Si", 9.105, 3.733, 5.221], ["Mo", 4.079, 5.019, 5.399], ["Si", 7.114, 10.314, 5.426], ["Si", 2.016, 11.629, 5.569], ["Mo", 6.061, 0.982, 5.79], ["Si", 9.042, 6.301, 5.806], ["Si", 0.966, 2.276, 5.997], ["Si", 3.995, 7.56, 6.021], ["Mo", 9.101, 8.875, 6.151], ["Si", 6.109, 3.569, 6.228], ["Si", 4.048, 10.126, 6.321], ["Mo", 0.993, 4.839, 6.45], ["Si", 9.136, 11.547, 6.552], ["Si", 6.07, 6.149, 6.641], ["Mo", 3.024, 0.862, 6.789], ["Si", 0.999, 7.43, 6.943], ["Si", 3.117, 3.597, 7.128], ["Mo", 6.005, 8.75, 7.135], ["Mo", 8.081, 4.618, 7.4], ["Si", 0.944, 9.972, 7.417], ["Si", 6.066, 11.287, 7.541], ["Si", 7.717, 2.01, 7.656], ["Mo", 0.066, 0.667, 7.854], ["Si", 5.125, 1.995, 7.958], ["Si", 9.956, 3.238, 8.155], ["Mo", 2.998, 8.497, 8.172], ["Si", 2.702, 5.846, 8.266], ["Si", 3.088, 11.055, 8.381], ["Mo", 5.056, 4.554, 8.438], ["Si", 10.08, 5.882, 8.606], ["Si", 2.167, 2.11, 8.708], ["Mo", 7.554, 6.781, 8.718], ["Si", 4.965, 7.089, 8.898], ["Si", 7.687, 9.355, 8.947], ["Mo", 10.029, 8.438, 9.128], ["Si", 4.999, 9.694, 9.349], ["Si", 9.925, 10.971, 9.477], ["Si", 7.482, 11.687, 9.681], ["Mo", 3.891, 0.378, 9.762], ["Si", 8.982, 1.678, 9.964], ["Mo", 6.486, 2.275, 10.101], ["Si", 1.266, 0.55, 10.162], ["Si", 4.06, 3.002, 10.227], ["Si", 1.382, 3.671, 10.377], ["Si", 6.589, 4.887, 10.41], ["Mo", 9.054, 4.238, 10.434], ["Si", 3.973, 5.536, 10.598], ["Mo", 1.483, 6.209, 10.672], ["Si", 9.026, 6.837, 10.841], ["Si", 6.505, 7.507, 10.953], ["Si", 1.55, 8.767, 10.993], ["Mo", 4.006, 8.105, 11.149], ["Si", 9.028, 9.377, 11.322], ["Mo", 6.495, 10.081, 11.416], ["Si", 3.976, 10.645, 11.575], ["Mo", 8.015, 0.04, 11.763], ["Si", 1.333, 11.226, 11.802], ["Si", 5.481, 0.722, 11.838], ["Si", 2.957, 1.352, 12.014], ["Mo", 0.423, 1.974, 12.116], ["Si", 8.02, 2.633, 12.171], ["Si", 5.507, 3.293, 12.308], ["Mo", 2.954, 3.908, 12.405], ["Si", 0.418, 4.582, 12.502], ["Si", 8.01, 5.207, 12.617], ["Mo", 5.503, 5.844, 12.739], ["Si", 2.968, 6.481, 12.825], ["Si", 10.57, 7.158, 12.932], ["Mo", 8.027, 7.77, 13.097], ["Si", 5.499, 8.419, 13.174], ["Si", 2.946, 9.033, 13.313], ["Mo", 10.55, 9.679, 13.444], ["Si", 8.022, 10.326, 13.52], ["Si", 5.484, 10.992, 13.65], ["Mo", 2.957, 11.617, 13.769], ["Si", 9.529, 0.357, 13.872], ["Si", 6.996, 1.006, 13.981], ["Mo", 4.476, 1.642, 14.085], ["Si", 1.952, 2.283, 14.192], ["Si", 9.529, 2.938, 14.314], ["Mo", 7.01, 3.571, 14.414], ["Si", 4.487, 4.214, 14.501], ["Si", 1.943, 4.861, 14.637], ["Mo", 9.545, 5.501, 14.739], ["Si", 7.012, 6.137, 14.833], ["Si", 4.473, 6.787, 14.969], ["Mo", 1.946, 7.416, 15.081], ["Si", 9.54, 8.044, 15.179], ["Si", 7.005, 8.713, 15.309], ["Mo", 4.484, 9.354, 15.422], ["Si", 1.957, 9.978, 15.521], ["Si", 9.535, 10.638, 15.649], ["Mo", 7.012, 11.286, 15.739], ["Si", 3.472, 0.005, 15.848], ["Si", 0.929, 0.657, 15.986], ["Mo", 8.526, 1.295, 16.073], ["Si", 6.003, 1.942, 16.173], ["Si", 3.462, 2.59, 16.313], ["Mo", 0.936, 3.226, 16.408], ["Si", 8.536, 3.871, 16.503], ["Si", 5.993, 4.516, 16.642], ["Mo", 3.467, 5.152, 16.741]], "upper_crystal": {"fills_the_heights_above_A": 16.79, "vectors_A": [[10.1225, 0.0, 0.0], [1.0175, 11.9165, 0.0], [2.5322, 1.9283, 0.3319]], "atoms_A": [["Mo", -7.673, -6.764, 16.741], ["Si", -8.687, -5.82, 18.966], ["Si", -9.682, -4.892, 21.153]]}}, "notes_on_the_results": {"doubts": ["Fewer than two of the independent searches ended on a form that r²SCAN puts within 0.03 J/m² of this one, so a lower one may well exist.", "This conductor has so few channels that over a quarter find none across the boundary at the same wavevector of this repeat. A boundary with no short repeat may resist quite differently.", "In r²SCAN another form, within 0.04 J/m² of this one, resists 19% more.", "In r²SCAN, PBEsol and LAK: a crystal has few channels. ", "In LAK: the sum over k-points may be over 5% off."]}, "run_times": ["r²SCAN relaxation of the bulk, in our DFT code (3 atoms): 53 s on 16 vCPUs (AMD EPYC).", "r²SCAN relaxation of the two strained crystals, in our DFT code (3 atoms): 247 s on 16 vCPUs (AMD EPYC).", "search for the boundary's low forms, on the learned potentials PET-MAD-XS and PET-MAD, 5 runs: 5,466 to 6,726 s each on 32 vCPUs (AMD EPYC, Intel Xeon).", "anneals by molecular dynamics, and relaxations with a learned potential, and not DFT, 3 runs (291 to 297 atoms): 612 to 860 s each on one shared H100.", "r²SCAN relaxation of a form of the boundary, in our DFT code, 21 runs (285 to 297 atoms): 13 to 28 s each on one H200.", "r²SCAN single points of the grains' perfect crystals, in our DFT code, 2 runs (3 atoms): 10 to 11 s each on one H200.", "r²SCAN single point of the bicrystal, in our DFT code, 2 runs (294 to 297 atoms): 92 to 101 s each on one H200.", "PBEsol relaxation of the bulk, in our DFT code (3 atoms): 36 s on 16 vCPUs (AMD EPYC).", "PBEsol single point of the bicrystal, in our DFT code (297 atoms): 47 s on one H200.", "PBEsol single points of the grains' perfect crystals, in our DFT code (3 atoms): 12 s on one H200.", "RPBE relaxation of the bulk, in our DFT code (3 atoms): 35 s on 16 vCPUs (AMD EPYC).", "RPBE single point of the bicrystal, in our DFT code (297 atoms): 51 s on one H200.", "RPBE single points of the grains' perfect crystals, in our DFT code (3 atoms): 15 s on one H200.", "r²SCAN transmission in our DFT code, 2 runs (508 to 510 atoms): 416 to 418 s each on one H200.", "PBEsol transmission in our DFT code (510 atoms): 353 s on one H200.", "LAK transmission in our DFT code (510 atoms): 505 s on one H200."]}